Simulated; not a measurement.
{"formula": "K2Re3C2N2Se5", "space_group": "P2_1/c", "property": "Bader charges", "method": {"name": "r²SCAN, with Bader's analysis of the density", "program": "our DFT code", "known_error": "In our tests on over 100 crystals, our DFT code's and VASP's mean charges of an element differed by 0.01 e in the median, and by about 0.3 e at most, in perchlorates, where our DFT code's match a calculation with all the electrons."}, "notes": ["Sites are numbered by element in the order of the structure's list, and are given only where an element's atoms differ by 0.05 e or more.", "A Bader charge is not an oxidation state: in a salt it's usually smaller, and in an alloy it also counts how the atoms share the space.", "Our own script averages the atoms' charges, and gives any maximum of the density on a bond between two like atoms of a non-metal or metalloid to those atoms.", "The values leave out spin–orbit coupling.", "The remaining notes are on the crystal's structure and ground state.", "The gap in r²SCAN is typically 20 to 30% too narrow, by our tests."], "structure": {"cell": {"a": 9.74, "b": 13.286, "c": 12.364, "beta": 122.86}, "sites": [["K", "4e", 0.0976, 0.1668, 0.0039], ["K", "4e", 0.2771, 0.5588, 0.3348], ["Re", "4e", 0.3137, 0.5295, 1.0007], ["Re", "4e", 0.3811, 0.5157, 0.8221], ["Re", "4e", 0.4471, 0.1358, 0.481], ["C", "4e", 0.2504, 0.5405, 0.6244], ["C", "4e", 0.3939, 0.2114, 0.9626], ["N", "4e", 0.1749, 0.5563, 0.5138], ["N", "4e", 0.3678, 0.1252, 0.956], ["Se", "4e", 0.0574, 0.5788, 0.9984], ["Se", "4e", 0.1553, 0.09, 0.3106], ["Se", "4e", 0.2565, 0.6745, 0.8482], ["Se", "4e", 0.3823, 0.1159, 0.6528], ["Se", "4e", 0.4884, 0.6453, 0.191]], "relaxed_in": "r²SCAN", "starting_structure": "a calculated one from the Materials Project"}, "values": {"mean_charges_e": {"K": 0.88, "Re": 0.8, "C": 0.71, "N": -1.48, "Se": -0.53}, "charges_of_unlike_sites_e": {"Re1": 0.73, "Re2": 0.83, "Re3": 0.84, "Se1": -0.48, "Se2": -0.56, "Se3": -0.56, "Se4": -0.5, "Se5": -0.53}, "mean_basin_volumes_Å3": {"K": 23.0, "Re": 14.1, "C": 11.9, "N": 23.2, "Se": 33.4}}, "ground_state": {"method": "r²SCAN", "program": "our DFT code", "energy_above_hull_meV_per_atom": 4, "magnetic_order": "none"}, "notes_on_the_results": {"notes": ["The basins leave out 3% of the cell, where the density is under 0.001 electrons per bohr³."]}, "run_times": {"this_property": ["Our DFT code, r²SCAN single point with Bader charges (56 atoms, 36 k-points): 72 s on 16 vCPUs (AMD EPYC)."]}}